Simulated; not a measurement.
{"formula": "Ra2AlAmO5", "space_group": "P2_1", "property": "Bader charges", "method": {"name": "r²SCAN, with Bader's analysis of the density", "program": "our DFT code", "known_error": "In our tests on over 100 crystals, our DFT code's and VASP's mean charges of an element differed by 0.01 e in the median, and by about 0.3 e at most, in perchlorates, where our DFT code's match a calculation with all the electrons."}, "notes": ["Sites are numbered by element in the order of the structure's list, and are given only where an element's atoms differ by 0.05 e or more.", "A Bader charge is not an oxidation state: in a salt it's usually smaller, and in an alloy it also counts how the atoms share the space.", "Our own script averages the atoms' charges, and gives any maximum of the density on a bond between two like atoms of a non-metal or metalloid to those atoms.", "The values leave out spin–orbit coupling.", "The remaining notes are on the crystal's structure and ground state.", "Nearly all the compounds of Am and Ra from which the hull is built are copies of like elements' compounds, so a missing competing phase is likelier than usual.", "A partly filled 5f shell has several states in r²SCAN, and a calculation can end in one that is up to 0.1 eV per atom above the lowest, with another gap and another ranking of the magnetic orders. In our tests against measurement, r²SCAN bound trivalent americium too weakly, by about 0.8 eV for each Am atom, and tetravalent by 0.4. So it can make americium divalent where it really isn't.", "The ground state's moments on americium are the spins alone, without the orbital moments that spin–orbit coupling brings. In trivalent americium, the usual kind, the orbital moment cancels the spin, so americium may really have no moment.", "r²SCAN puts the filled 5f levels of americium too high and the empty ones too low, so the real gap may be much wider than r²SCAN's, as it was by 1.5 to 2 eV in our tests of three dioxides.", "The ground state's two gaps alone don't show whether spin–orbit coupling has inverted the bands.", "With spin–orbit coupling a gap in r²SCAN is usually too narrow, unless the bands are inverted, so it needn't be nearer the real one than the gap without.", "r²SCAN can choose the wrong magnetic order, or give one to a crystal that really has none."], "caution": "The crystal's structure or ground state is in some doubt; see the notes after the results.", "structure": {"cell": {"a": 7.433, "b": 6.173, "c": 7.628, "beta": 116.93}, "sites": [["Ra", "2a", 0.1236, -0.0008, 0.3844], ["Ra", "2a", 0.3313, 0.5, 0.1318], ["Al", "2a", 0.1661, 0.9973, 0.8389], ["Am", "2a", 0.3937, 0.4999, 0.6478], ["O", "2a", 0.0952, 0.4973, 0.327], ["O", "2a", 0.2367, -0.0045, 0.0928], ["O", "2a", 0.2664, 0.763, 0.7762], ["O", "2a", 0.2672, 0.2296, 0.7783], ["O", "2a", 0.5005, 0.7559, 0.4957]], "relaxed_in": "r²SCAN", "starting_structure": "a guess, made by putting other elements into another crystal's structure, with its cell estimated from like compounds, by learned potentials and a fit to DFT's volumes"}, "values": {"mean_charges_e": {"Ra": 1.59, "Al": 2.53, "Am": 1.99, "O": -1.54}, "charges_of_unlike_sites_e": {"O1": -1.59, "O2": -1.61, "O3": -1.56, "O4": -1.58, "O5": -1.36}, "mean_basin_volumes_Å3": {"Ra": 27.3, "Al": 3.6, "Am": 17.4, "O": 16.1}}, "ground_state": {"method": "r²SCAN", "program": "our DFT code", "energy_above_hull_meV_per_atom": 0, "magnetic_order": "ferromagnetic", "kind_of_order_is_decided_in_this_method": false}, "notes_on_the_results": {"notes": ["The remaining notes are on the crystal's structure and ground state.", "The crystal's relaxation moved far from the starting structure.", "The magnetic order is undecided, since the lowest states are too close to rank with confidence."]}, "run_times": {"this_property": ["Our DFT code, r²SCAN single point with Bader charges (18 atoms, 120 k-points, spin-polarised): 2.4 min on 16 vCPUs (Intel Xeon)."]}}